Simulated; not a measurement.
{"formula": "C10H12N4O5S2Zn", "space_group": "C2/c", "property": "spin–orbit splittings at the band edges", "method": {"name": "r²SCAN with spin–orbit coupling", "program": "dft", "known_error": "In our tests on 11 semiconductors with no atom heavier than tellurium, r²SCAN's split-off energies were typically 5% under the measured ones (in Carrier and Wei, arXiv:cond-mat/0403409), while its gaps are usually too narrow, and its spin splittings have had only one test against measurement (Sakano et al., arXiv:1205.3005)."}, "notes": ["The bands, and so the gap, were made self-consistent with spin–orbit coupling, with no atom moved.", "The crystal has an inversion, which with time reversal keeps every level twofold, so no band's spins are split.", "Coordinates of k are in the reciprocal axes of the conventional cell.", "The remaining notes are on the crystal's structure and ground state.", "In a crystal of molecules, the gap in r²SCAN+rVV10 was typically 35 to 45% narrower than by G₀W₀ in our tests."], "values": {"r²SCAN_gap_without_the_coupling_eV": 3.68, "r²SCAN_gap_with_the_coupling_eV": 3.68, "valence_top_at": "near k = (0, 0.17, 0)", "conduction_bottom_at": "near k = (0.92, 0, −0.46)", "valence_spin_splitting_meV": 0, "valence_spin_splitting_coefficient_α_eV_Å": 0, "conduction_spin_splitting_meV": 0, "conduction_spin_splitting_coefficient_α_eV_Å": 0}, "structure": {"cell": {"a": 11.671, "b": 9.589, "c": 12.342, "beta": 91.92}, "sites": [["Zn", "4e", 0, 0.2122, 0.25], ["C", "8f", 0.01, 0.2106, 0.4905], ["C", "8f", 0.1439, 0.0933, 0.0748], ["C", "8f", 0.176, 0.1065, 0.9711], ["C", "8f", 0.2128, 0.0216, 0.1619], ["C", "8f", 0.2451, 0.1119, 0.2597], ["O", "4e", 0, 0.4182, 0.25], ["O", "8f", 0.1635, 0.4153, 0.6881], ["O", "8f", 0.1776, 0.2083, 0.2864], ["N", "8f", 0.039, 0.1528, 0.0974], ["N", "8f", 0.1117, 0.2732, 0.4942], ["H", "8f", 0.0647, 0.4781, 0.2286], ["H", "8f", 0.1397, 0.3231, 0.5636], ["H", "8f", 0.1593, 0.2665, 0.4268], ["H", "8f", 0.1645, 0.0675, 0.6932], ["H", "8f", 0.2091, 0.4791, 0.3709], ["H", "8f", 0.2541, 0.0714, 0.9355], ["S", "8f", 0.0727, 0.196, 0.8951]], "relaxed_in": "r²SCAN+rVV10", "starting_structure": "a measured one from the Crystallography Open Database"}, "ground_state": {"method": "r²SCAN+rVV10", "program": "dft", "energy_above_hull_meV_per_atom": 168, "magnetic_order": "none"}, "notes_on_the_results": {"notes": ["Without the coupling, neither edge is a threefold level that lies clear of the other bands, so no split-off energy is given."]}, "run_times": {"this_property": ["r²SCAN single point, 2 runs (68 atoms): 11 s (16 k-points) and 30 s (75 k-points) on 16 vCPUs (Intel Xeon).", "r²SCAN single point with band energies, 3 runs (68 atoms, 16 k-points): from 12 s (bands at 20 k-points) to 40 s (bands at 58 k-points) on 16 vCPUs (Intel Xeon), summing to 85 s.", "r²SCAN+SOC single point with band energies (68 atoms, 16 k-points, with a search for the band edges over many further k-points): 53 s on 16 vCPUs (Intel Xeon).", "Together these used 48 vCPU-minutes."]}}